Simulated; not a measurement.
{"formula": "CrFe2SnC", "space_group": "C2/m", "property": "Bader charges", "method": {"name": "r²SCAN, with Bader's analysis of the density", "program": "our DFT code", "known_error": "In our tests on over 100 crystals, our DFT code's and VASP's mean charges of an element differed by 0.01 e in the median, and by about 0.3 e at most, in perchlorates, where our DFT code's match a calculation with all the electrons."}, "notes": ["A Bader charge is not an oxidation state: in a salt it's usually smaller, and in an alloy it also counts how the atoms share the space.", "Our own script averages the atoms' charges, and gives any maximum of the density on a bond between two like atoms of a non-metal or metalloid to those atoms.", "Electrons between the atoms, as in an electride, count as an atom's unless the density has a maximum there.", "The values leave out spin–orbit coupling.", "The remaining notes are on the crystal's structure and ground state.", "r²SCAN puts the magnetic metals Cr, Fe and Co too low in energy beside many of their compounds, so one that has been made can seem unstable, most of all where that element is among its competing phases. r²SCAN puts grey tin, the reference for Sn, about 0.1 eV per atom too far below white tin, the metal (against the real difference in Mehl et al., arXiv:2010.07168). So a metal's formation energy can be about 0.1 eV too high for each Sn atom, as our fit to measured intermetallics also finds, with a wide scatter. That changes its energy above the hull only where elemental Sn is a competing phase.", "r²SCAN can give a metal moments that are too large, or that the real one lacks, and can choose the wrong order."], "structure": {"cell": {"a": 5.719, "b": 5.438, "c": 4.095, "beta": 92.19}, "sites": [["Cr", "2a", 0, 0, 0], ["Fe", "4f", 0.25, 0.25, 0.5], ["Sn", "2b", 0, 0.5, 0], ["C", "2c", 0, 0, 0.5]], "relaxed_in": "r²SCAN", "starting_structure": "a calculated one from the Alexandria database"}, "values": {"mean_charges_e": {"Cr": 0.84, "Fe": 0.49, "Sn": -0.26, "C": -1.56}, "mean_basin_volumes_Å3": {"Cr": 10.6, "Fe": 11.3, "Sn": 20.4, "C": 10.1}}, "ground_state": {"method": "r²SCAN", "program": "our DFT code", "energy_above_hull_meV_per_atom": 130, "magnetic_order": "antiferromagnetic"}, "notes_on_the_results": {"notes": ["The remaining notes are on the crystal's structure and ground state.", "The crystal's relaxation began in space group P4/mmm with 5 atoms in the primitive cell, and didn't keep that symmetry."]}, "run_times": {"this_property": ["Our DFT code, r²SCAN single point with Bader charges (10 atoms, 700 k-points, spin-polarised): 67 s on 16 vCPUs (Intel Xeon)."]}}